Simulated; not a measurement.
{"series": "recombinative desorption, as the reaction changes (crystal: Ge; face: (001)-2×1; cover of the other sites: none; site: the two atoms of one dimer; strain: strained by +1.5% in its plane)", "what_changes": "the reaction", "about": "These values are gathered from the members' own records, and the series may have further members that aren't given here. A pair of members is compared in the methods that have both. The methods disagree on it if two put it in opposite orders, each by more than any stated margin, and it's otherwise too close to tell if one is within that margin. Signs are counted likewise. A percentage is null where the mean size is within the margin. Agreement between methods doesn't show that they're right.", "quantities": [{"quantity": "the barrier from the lowest earlier minimum on the surface to the saddle, in eV", "methods_and_checks": ["Plane-wave PAW DFT on slabs in the DFT code, with no zero-point terms. A learned potential proposed the structures, r²SCAN+rVV10 converged them, and any other method is a single point on those. This sort of step missed our check against measurements. Against 6 measured barriers to the desorption of H₂ from Si, Ge and diamond, and of HCl and HBr from Ge, with zero-point terms added and the lowest of our mechanisms for each, r²SCAN+rVV10 was off by 0.33 eV on average (15% of their mean size), and too high in 4. On the same structures the error was 0.34 eV (15%) in HSE06-D3(BJ), 0.43 eV (19%) in rev-vdW-DF2, 0.49 eV (21%) in RPBE. Of 8 differences over 0.3 eV between those cases, r²SCAN+rVV10 had the right sign in 8, and was off by 0.63 eV (39%) on average. Most of the references rest on desorption peaks with an assumed prefactor, and are uncertain by about 15%. The largest misses, on diamond, are each for one mechanism. RPBE has no dispersion term, so can put a state that dispersion binds, as it does a large adsorbed molecule, far too high. The methods' agreement is therefore also counted without it."], "members": [{"member": "Cl* + H* → HCl(g), at the two atoms of one dimer (Ge–Cl and Ge–H)", "r²SCAN+rVV10": 1.64, "HSE06-D3(BJ)": 1.61, "rev-vdW-DF2": 1.37, "RPBE": 1.38}, {"member": "H* + H* → H₂(g), at the two atoms of one dimer (Ge–H and Ge–H)", "r²SCAN+rVV10": 1.95, "HSE06-D3(BJ)": 2.01, "rev-vdW-DF2": 1.69, "RPBE": 1.76}], "agreement": {"margin": 0.03, "all methods but RPBE": {"on_each_member's_sign": {"agree": 2, "disagree": 0}, "on_each_pair's_order": {"agree": 1, "disagree": 0}}, "all methods": {"on_each_member's_sign": {"agree": 2, "disagree": 0}, "on_each_pair's_order": {"agree": 1, "disagree": 0}}, "HSE06-D3(BJ) against r²SCAN+rVV10": {"on_each_member's_sign": {"agree": 2, "disagree": 0}, "on_each_pair's_order": {"agree": 1, "disagree": 0}, "mean_difference": 0.015, "mean_absolute_difference_as_percent_of_the_mean_size": 2.5, "mean_absolute_difference_in_changes_between_members_as_percent_of_their_mean_size": 29.0}, "rev-vdW-DF2 against r²SCAN+rVV10": {"on_each_member's_sign": {"agree": 2, "disagree": 0}, "on_each_pair's_order": {"agree": 1, "disagree": 0}, "mean_difference": -0.265, "mean_absolute_difference_as_percent_of_the_mean_size": 14.8, "mean_absolute_difference_in_changes_between_members_as_percent_of_their_mean_size": 3.2}, "RPBE against r²SCAN+rVV10": {"on_each_member's_sign": {"agree": 2, "disagree": 0}, "on_each_pair's_order": {"agree": 1, "disagree": 0}, "mean_difference": -0.225, "mean_absolute_difference_as_percent_of_the_mean_size": 12.5, "mean_absolute_difference_in_changes_between_members_as_percent_of_their_mean_size": 22.6}}}, {"quantity": "the largest rise on the whole way from the reactants to the products, any desorption included, in eV", "methods_and_checks": ["Plane-wave PAW DFT on slabs in the DFT code, with no zero-point terms. A learned potential proposed the structures, r²SCAN+rVV10 converged them, and any other method is a single point on those. This sort of step missed our check against measurements. Against 6 measured barriers to the desorption of H₂ from Si, Ge and diamond, and of HCl and HBr from Ge, with zero-point terms added and the lowest of our mechanisms for each, r²SCAN+rVV10 was off by 0.33 eV on average (15% of their mean size), and too high in 4. On the same structures the error was 0.34 eV (15%) in HSE06-D3(BJ), 0.43 eV (19%) in rev-vdW-DF2, 0.49 eV (21%) in RPBE. Of 8 differences over 0.3 eV between those cases, r²SCAN+rVV10 had the right sign in 8, and was off by 0.63 eV (39%) on average. Most of the references rest on desorption peaks with an assumed prefactor, and are uncertain by about 15%. The largest misses, on diamond, are each for one mechanism. RPBE has no dispersion term, so can put a state that dispersion binds, as it does a large adsorbed molecule, far too high. The methods' agreement is therefore also counted without it."], "members": [{"member": "Cl* + H* → HCl(g), at the two atoms of one dimer (Ge–Cl and Ge–H)", "r²SCAN+rVV10": 1.97, "HSE06-D3(BJ)": 1.91, "rev-vdW-DF2": 1.6, "RPBE": 1.38}, {"member": "H* + H* → H₂(g), at the two atoms of one dimer (Ge–H and Ge–H)", "r²SCAN+rVV10": 1.95, "HSE06-D3(BJ)": 2.01, "rev-vdW-DF2": 1.69, "RPBE": 1.76}], "agreement": {"margin": 0.03, "all methods but RPBE": {"on_each_member's_sign": {"agree": 2, "disagree": 0}, "on_each_pair's_order": {"agree": 0, "disagree": 0, "too_close_to_tell": 1}}, "all methods": {"on_each_member's_sign": {"agree": 2, "disagree": 0}, "on_each_pair's_order": {"agree": 0, "disagree": 0, "too_close_to_tell": 1}}, "HSE06-D3(BJ) against r²SCAN+rVV10": {"on_each_member's_sign": {"agree": 2, "disagree": 0}, "on_each_pair's_order": {"agree": 0, "disagree": 0, "too_close_to_tell": 1}, "mean_difference": 0.0, "mean_absolute_difference_as_percent_of_the_mean_size": 3.1, "mean_absolute_difference_in_changes_between_members_as_percent_of_their_mean_size": null}, "rev-vdW-DF2 against r²SCAN+rVV10": {"on_each_member's_sign": {"agree": 2, "disagree": 0}, "on_each_pair's_order": {"agree": 0, "disagree": 0, "too_close_to_tell": 1}, "mean_difference": -0.315, "mean_absolute_difference_as_percent_of_the_mean_size": 16.1, "mean_absolute_difference_in_changes_between_members_as_percent_of_their_mean_size": null}, "RPBE against r²SCAN+rVV10": {"on_each_member's_sign": {"agree": 2, "disagree": 0}, "on_each_pair's_order": {"agree": 0, "disagree": 0, "too_close_to_tell": 1}, "mean_difference": -0.39, "mean_absolute_difference_as_percent_of_the_mean_size": 19.9, "mean_absolute_difference_in_changes_between_members_as_percent_of_their_mean_size": null}}}, {"quantity": "the reaction energy, in eV", "methods_and_checks": ["Plane-wave PAW DFT on slabs in the DFT code, with no zero-point terms. A learned potential proposed the structures, r²SCAN+rVV10 converged them, and any other method is a single point on those. This sort of step missed our check against measurements. Against 6 measured barriers to the desorption of H₂ from Si, Ge and diamond, and of HCl and HBr from Ge, with zero-point terms added and the lowest of our mechanisms for each, r²SCAN+rVV10 was off by 0.33 eV on average (15% of their mean size), and too high in 4. On the same structures the error was 0.34 eV (15%) in HSE06-D3(BJ), 0.43 eV (19%) in rev-vdW-DF2, 0.49 eV (21%) in RPBE. Of 8 differences over 0.3 eV between those cases, r²SCAN+rVV10 had the right sign in 8, and was off by 0.63 eV (39%) on average. Most of the references rest on desorption peaks with an assumed prefactor, and are uncertain by about 15%. The largest misses, on diamond, are each for one mechanism. RPBE has no dispersion term, so can put a state that dispersion binds, as it does a large adsorbed molecule, far too high. The methods' agreement is therefore also counted without it."], "members": [{"member": "Cl* + H* → HCl(g), at the two atoms of one dimer (Ge–Cl and Ge–H)", "r²SCAN+rVV10": 1.97, "HSE06-D3(BJ)": 1.91, "rev-vdW-DF2": 1.6, "RPBE": 1.29}, {"member": "H* + H* → H₂(g), at the two atoms of one dimer (Ge–H and Ge–H)", "r²SCAN+rVV10": 1.25, "HSE06-D3(BJ)": 1.21, "rev-vdW-DF2": 0.83, "RPBE": 0.7}], "agreement": {"margin": 0.03, "all methods but RPBE": {"on_each_member's_sign": {"agree": 2, "disagree": 0}, "on_each_pair's_order": {"agree": 1, "disagree": 0}}, "all methods": {"on_each_member's_sign": {"agree": 2, "disagree": 0}, "on_each_pair's_order": {"agree": 1, "disagree": 0}}, "HSE06-D3(BJ) against r²SCAN+rVV10": {"on_each_member's_sign": {"agree": 2, "disagree": 0}, "on_each_pair's_order": {"agree": 1, "disagree": 0}, "mean_difference": -0.05, "mean_absolute_difference_as_percent_of_the_mean_size": 3.1, "mean_absolute_difference_in_changes_between_members_as_percent_of_their_mean_size": 2.8}, "rev-vdW-DF2 against r²SCAN+rVV10": {"on_each_member's_sign": {"agree": 2, "disagree": 0}, "on_each_pair's_order": {"agree": 1, "disagree": 0}, "mean_difference": -0.395, "mean_absolute_difference_as_percent_of_the_mean_size": 24.5, "mean_absolute_difference_in_changes_between_members_as_percent_of_their_mean_size": 6.9}, "RPBE against r²SCAN+rVV10": {"on_each_member's_sign": {"agree": 2, "disagree": 0}, "on_each_pair's_order": {"agree": 1, "disagree": 0}, "mean_difference": -0.615, "mean_absolute_difference_as_percent_of_the_mean_size": 38.2, "mean_absolute_difference_in_changes_between_members_as_percent_of_their_mean_size": 18.1}}}]}